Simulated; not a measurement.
{"series": "Knocking Si, kicked with any ligands of its own, off bare Si(100), with buckled dimers (p(2×2)), along the normal, after a modification (added HBr)", "what_changes": "the coverage, and with it the site", "about": "These values are gathered from the members' own records, and the series may have further members that aren't given here. A pair of members is compared in the methods that have both. The methods disagree on it if two put it in opposite orders, each by more than any stated margin, and it's otherwise too close to tell if one is within that margin. Signs are counted likewise. A percentage is null where the mean size is within the margin. Agreement between methods doesn't show that they're right.", "quantities": [{"quantity": "the least kick that takes it off, in eV", "methods_and_checks": ["Molecular dynamics in r²SCAN in VASP, on few k-points, with each threshold found to within 3%. Where surfaces are compared, each has one site, chosen for its few bonds to the host, and beside a foreign atom if any is. It needn't be the easiest site. A group's atoms all get the same velocity, and the threshold for a recoil of just one of them could be quite different. A sample was searched again in other functionals. Three thresholds in r²SCAN were checked against electron-beam damage. A threshold's largest part is the energy to free an atom, which was checked by 24 elements' cohesive energies, without zero-point or spin–orbit terms. In r²SCAN those are a mean of 0.36 eV (6%) off, and the differences between elements 0.51 eV (25%), of which 94% have the right sign. The three thresholds meet the marks that were set beforehand, but those differences miss theirs, of 20%, so a comparison between elemental solids is rough."], "members": [{"member": "none: Si from atom 49, with 3 bonds to Si", "note": "After a weaker kick it comes back while moving fast sideways, and might then bounce off.", "r²SCAN": 8.03}, {"member": "1 in the cell, or 0.8 per nm²: SiBr from atom 66, with 3 bonds to Si", "note": "A weaker kick tears the group apart, so this doesn't show how strongly its leading atom is held. Its own record lists doubts.", "r²SCAN": 17.4}, {"member": "2 in the cell, or 1.7 per nm²: SiBr from atom 69, with 3 bonds to Si", "note": "A weaker kick tears the group apart, so this doesn't show how strongly its leading atom is held. Its own record lists doubts.", "r²SCAN": 18.4}, {"member": "4 in the cell, or 3.4 per nm²: SiBr from atom 64, with 3 bonds to Si", "note": "A weaker kick tears the group apart, so this doesn't show how strongly its leading atom is held. Its own record lists doubts.", "r²SCAN": 18.5}, {"member": "6 in the cell, or 5.1 per nm²: SiHBr from atom 69, with 2 bonds to Si", "note": "A weaker kick tears the group apart, so this doesn't show how strongly its leading atom is held. Its own record lists doubts.", "r²SCAN": 10.1}, {"member": "8 in the cell, or 6.8 per nm²: SiHBr₂ from atom 50, with 1 bond to Si", "r²SCAN": 3.47}]}, {"quantity": "the frozen removal energy, in eV", "methods_and_checks": ["In VASP, on few k-points. The energy to take the kicked atoms far away with every atom frozen, theirs and the slab's, as single points on the r²SCAN structure. The slab and the free atoms are each neutral, and each the lowest that a few starting spins led to. The other methods start from r²SCAN's electronic states, and only rVV10 has long-range dispersion. Nothing relaxes, so it's more than a desorption energy. It can't be measured."], "members": [{"member": "none: Si from atom 49, with 3 bonds to Si", "r²SCAN": 6.34, "r²SCAN+rVV10": 6.47, "PBEsol": 6.44, "RPBE": 5.76, "HSE06": 6.47}, {"member": "1 in the cell, or 0.8 per nm²: SiBr from atom 66, with 3 bonds to Si", "note": "Its own record lists doubts.", "r²SCAN": 6.35, "r²SCAN+rVV10": 6.58, "PBEsol": 6.3, "RPBE": 5.54, "HSE06": 6.42}, {"member": "2 in the cell, or 1.7 per nm²: SiBr from atom 69, with 3 bonds to Si", "note": "Its own record lists doubts.", "r²SCAN": 6.35, "r²SCAN+rVV10": 6.6, "PBEsol": 6.34, "RPBE": 5.56, "HSE06": 6.42}, {"member": "4 in the cell, or 3.4 per nm²: SiBr from atom 64, with 3 bonds to Si", "note": "Its own record lists doubts.", "r²SCAN": 6.4, "r²SCAN+rVV10": 6.66, "PBEsol": 6.41, "RPBE": 5.64, "HSE06": 6.47}, {"member": "6 in the cell, or 5.1 per nm²: SiHBr from atom 69, with 2 bonds to Si", "note": "Its own record lists doubts.", "r²SCAN": 4.27, "r²SCAN+rVV10": 4.6, "PBEsol": 4.26, "RPBE": 3.37, "HSE06": 4.19}, {"member": "8 in the cell, or 6.8 per nm²: SiHBr₂ from atom 50, with 1 bond to Si", "r²SCAN": 2.68, "r²SCAN+rVV10": 3.07, "PBEsol": 2.8, "RPBE": 1.93, "HSE06": 2.56}], "agreement": {"margin": 0.1, "all methods": {"on_each_member's_sign": {"agree": 6, "disagree": 0}, "on_each_pair's_order": {"agree": 9, "disagree": 3, "too_close_to_tell": 3}}, "r²SCAN+rVV10 against r²SCAN": {"on_each_member's_sign": {"agree": 6, "disagree": 0}, "on_each_pair's_order": {"agree": 9, "disagree": 0, "too_close_to_tell": 6}, "mean_difference": 0.265, "mean_absolute_difference_as_percent_of_the_mean_size": 4.9, "mean_absolute_difference_in_changes_between_members_as_percent_of_their_mean_size": 6.5}, "PBEsol against r²SCAN": {"on_each_member's_sign": {"agree": 6, "disagree": 0}, "on_each_pair's_order": {"agree": 9, "disagree": 0, "too_close_to_tell": 6}, "mean_difference": 0.0267, "mean_absolute_difference_as_percent_of_the_mean_size": 0.9, "mean_absolute_difference_in_changes_between_members_as_percent_of_their_mean_size": 4.8}, "RPBE against r²SCAN": {"on_each_member's_sign": {"agree": 6, "disagree": 0}, "on_each_pair's_order": {"agree": 9, "disagree": 0, "too_close_to_tell": 6}, "mean_difference": -0.765, "mean_absolute_difference_as_percent_of_the_mean_size": 14.2, "mean_absolute_difference_in_changes_between_members_as_percent_of_their_mean_size": 7.3}, "HSE06 against r²SCAN": {"on_each_member's_sign": {"agree": 6, "disagree": 0}, "on_each_pair's_order": {"agree": 9, "disagree": 0, "too_close_to_tell": 6}, "mean_difference": 0.0233, "mean_absolute_difference_as_percent_of_the_mean_size": 1.7, "mean_absolute_difference_in_changes_between_members_as_percent_of_their_mean_size": 6.8}}}]}